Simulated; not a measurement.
{"material": "amorphous SiO₂/largely crystalline HfO₂ with an oxide layer of 50% Ga and 50% Nb", "family": "dipole layers between amorphous silica and largely crystalline hafnia", "design": {"dopant": "Ga", "codopant": "Nb", "share": 50}, "added_cations_1e14_per_cm2": {"Ga": 3.63, "Nb": 3.63}, "method": "Learned potentials made this structure. NEP89 quenched the two films, and PET-MAD relaxed them, and then, with every mass set to 25 u, melted the middle of the stack at 5000 K, held it at 3200 K for 4.5 ps, cooled it to 1400 K in 9 ps and then to 100 K, and relaxed it. r²SCAN at 500 eV (PAW, Γ point, dipole correction) then relaxed it for up to 12 steps, towards 0.12 eV/Å. Atoms tagged 0 stayed where the potentials put them, and those tagged 2 moved as one body. The undoped stacks' and crystalline oxides' values were calculated beforehand in the DFT code, with the same PAW files. A threshold shift is the vacuum step of a blank, which is the same stack with a layer of HfO₂, less this stack's.", "check_against_measurements": "This method missed its check: for six elements, differences between mean shifts were 0.32 V off, where 0.25 was allowed and predicting no change gives 0.44. That supports a large change's direction, and not its size. The other quantities are unchecked. No measured shift was compared for Ga. No measured shift was compared for Nb.", "limits": "There is no silicon channel, gate metal or fixed charge, and the layer was put at the interface by hand. The potentials have no explicit long-range electrostatics. PET-MAD's energies favour large dipoles more than r²SCAN's do, so it probably exaggerates differences between layers. The slab's free faces can set its gap. The melt's height is fixed by an assumed volume for each oxide, which the added thickness mostly repeats.", "note": "This is one small glass. Its step scatters from glass to glass by 0.6 to 1.2 V, depending on the layer, so only the mean of many is a prediction. A state's shares are as the DFT code divides it among the atoms, and another division would give other shares.", "zero_of_the_shifts": "The blank only adds HfO₂ to HfO₂, which should shift nothing, yet its vacuum step lies 0.26 ± 0.05 V from that of the stack with no layer, for an unknown cause. So the zero of these shifts is unsure by about that much, and those from the blank were mostly more negative than the measured ones. This layer's mean shift is negative from the blank and positive from the stack with no layer, so the calculation doesn't show which way it moves a threshold.", "threshold_shift_of_all_cells_V": {"mean": -0.053, "standard_error": 0.07, "cells": 127, "mean_from_the_stack_with_no_layer": 0.209}, "r2SCAN": {"vacuum_step_hafnia_less_silica_eV": -1.686, "slab_gap_eV": 3.01, "highest_filled_state_shares": {"O": 0.94, "Si": 0.0, "Hf": 0.01, "Ga": 0.04, "Nb": 0.0}, "lowest_empty_state_shares": {"O": 0.31, "Si": 0.0, "Hf": 0.07, "Ga": 0.0, "Nb": 0.62}, "threshold_shift_V": 0.042, "largest_force_left_eV_per_angstrom": 0.033, "dopants": {"Ga": {"effective_coordination_number": 3.74, "oxygen_bond_angstrom": 1.839, "share_of_its_oxygens_on_Si": 0.29, "share_of_its_oxygens_on_Hf": 0.57}, "Nb": {"effective_coordination_number": 5.13, "oxygen_bond_angstrom": 1.94, "share_of_its_oxygens_on_Si": 0.3, "share_of_its_oxygens_on_Hf": 0.65}}, "Si_O_Si_bridges": 41, "oxygens_on_one_Si": 14, "O_O_bonds": 0}, "structure_from_the_learned_potentials": {"cell_angstrom": [10.5, 10.5, 29.0], "elements": "O O O O O O Si Si Si O O O Si O Si Si Si Si O O O O O Si O O O Si O O Si O O O Si O O O Si O O Si O O O O O Si Si O Si O O O O O Si O O Si O Si O Si Si Si O O Si O O O O Hf Hf O Hf Hf O O Hf O O O Hf O O O O O O O Hf O Hf O O O O O Hf Hf O O O Hf Hf Hf O Hf O Hf O O O Hf O Hf O O O O O Hf O O O O O Hf O O Hf O Hf O O O Hf O O Hf Hf O O O Ga O O Ga O Nb Ga O O Nb O O Nb O O O Nb O O O O Ga", "tags": "110011000000110100011000011101011011011011000001000010111000010101010111122221121222212121222121212221222112111121121212212111122212111111112212111111111111111111111111", "positions_angstrom": [[8.189, 6.635, 16.637], [3.695, 5.426, 10.736], [2.245, 6.961, 5.874], [9.739, 0.756, 5.088], [9.677, 1.355, 10.079], [7.454, 10.41, 9.723], [4.377, 3.445, 6.656], [8.325, 4.834, 6.436], [2.793, 5.748, 6.803], [3.972, 4.904, 6.024], [1.731, 2.239, 8.726], [9.006, 8.667, 5.416], [2.311, 9.222, 13.539], [5.865, 8.538, 12.01], [6.05, 4.673, 8.664], [8.294, 0.798, 10.811], [5.438, 9.182, 6.492], [8.047, 7.608, 6.213], [8.058, 1.578, 6.859], [8.225, 4.663, 11.891], [3.987, 7.95, 10.199], [2.16, 9.079, 7.625], [0.265, 2.458, 6.664], [9.608, 6.411, 8.447], [4.755, 3.789, 8.216], [6.999, 3.923, 9.7], [10.246, 6.407, 12.497], [0.806, 1.144, 9.796], [3.973, 8.956, 5.817], [3.938, 4.114, 18.344], [6.451, 1.424, 6.736], [7.529, 2.117, 11.408], [9.586, 0.88, 16.429], [10.213, 9.863, 7.295], [9.671, 5.297, 11.505], [5.643, 3.968, 11.953], [1.187, 9.284, 5.217], [5.651, 6.123, 9.225], [4.211, 4.729, 12.129], [9.506, 5.06, 7.549], [9.577, 5.933, 9.998], [10.184, 7.703, 13.503], [5.422, 9.258, 8.135], [1.712, 4.614, 7.274], [3.032, 2.526, 6.542], [6.487, 8.022, 6.086], [5.645, 2.652, 6.024], [4.108, 6.5, 9.561], [9.346, 2.083, 5.998], [3.34, 6.514, 8.115], [2.411, 8.58, 6.089], [6.914, 4.845, 7.283], [5.916, 7.885, 14.828], [8.411, 7.38, 7.822], [0.861, 10.013, 9.515], [8.322, 10.294, 12.097], [8.023, 0.663, 16.073], [0.404, 7.352, 8.218], [8.251, 6.157, 5.499], [1.647, 2.975, 7.297], [6.047, 0.08, 5.933], [4.489, 9.058, 11.257], [5.942, 1.275, 8.269], [7.092, 3.661, 11.285], [10.173, 9.781, 5.674], [5.928, 10.43, 9.157], [8.738, 3.546, 5.514], [4.903, 10.39, 10.407], [0.667, 8.96, 8.239], [0.809, 8.786, 13.021], [1.414, 1.465, 11.297], [2.289, 0.185, 14.189], [3.596, 9.397, 18.218], [2.057, 4.468, 22.38], [9.054, 4.462, 22.386], [0.306, 0.326, 22.088], [0.311, 7.051, 23.481], [7.214, 8.034, 19.781], [3.816, 1.276, 18.441], [7.308, 5.577, 22.101], [9.268, 0.267, 18.659], [7.308, 0.328, 22.095], [5.56, 5.907, 23.912], [0.29, 3.048, 21.897], [3.807, 1.798, 23.481], [8.851, 6.887, 19.389], [2.056, 0.658, 23.898], [5.412, 5.822, 16.604], [5.554, 3.096, 23.866], [1.245, 3.681, 18.003], [2.066, 8.351, 23.844], [3.824, 8.3, 21.893], [0.302, 1.799, 23.48], [0.407, 6.377, 17.971], [3.815, 7.053, 23.481], [1.94, 6.993, 19.938], [9.061, 8.348, 23.858], [0.079, 7.336, 15.006], [2.061, 5.911, 23.904], [2.049, 3.098, 23.847], [5.561, 9.713, 22.377], [0.151, 7.886, 19.649], [9.057, 0.653, 23.906], [3.81, 0.328, 22.086], [5.565, 8.349, 23.856], [7.498, 3.063, 19.751], [5.45, 0.031, 18.187], [5.56, 4.462, 22.389], [0.831, 2.697, 14.372], [4.05, 2.725, 19.835], [1.994, 4.302, 20.27], [4.216, 6.7, 15.078], [5.552, 0.653, 23.904], [9.18, 4.281, 20.276], [2.161, 9.552, 20.257], [7.305, 1.799, 23.488], [5.527, 9.433, 20.158], [9.056, 9.712, 22.379], [2.562, 5.812, 16.256], [9.064, 5.906, 23.91], [3.815, 3.049, 21.9], [6.043, 0.281, 13.544], [3.812, 5.575, 22.096], [9.035, 5.341, 17.771], [0.408, 1.361, 18.548], [5.589, 4.111, 20.291], [5.924, 1.726, 19.456], [9.048, 3.096, 23.864], [7.303, 3.046, 21.903], [2.059, 9.717, 22.373], [8.922, 9.366, 20.139], [0.307, 5.574, 22.095], [3.73, 8.129, 19.781], [0.358, 9.391, 18.382], [0.292, 3.002, 19.77], [7.153, 4.634, 18.379], [2.157, 1.716, 20.101], [8.932, 1.618, 20.087], [2.201, 5.44, 18.505], [3.813, 6.67, 18.393], [0.305, 8.299, 21.895], [7.313, 7.053, 23.488], [0.26, 2.619, 16.563], [7.314, 8.297, 21.898], [1.908, 1.178, 16.776], [5.712, 6.748, 19.838], [0.802, 6.046, 15.931], [7.373, 1.923, 15.339], [4.964, 0.349, 16.24], [5.673, 1.549, 14.831], [3.025, 3.633, 12.449], [5.368, 5.403, 18.39], [3.219, 1.005, 15.523], [7.477, 0.566, 17.657], [10.17, 4.591, 16.099], [7.086, 9.306, 13.256], [6.632, 8.664, 17.916], [8.623, 8.132, 13.464], [1.373, 2.839, 12.623], [9.225, 3.181, 18.014], [4.126, 2.418, 14.789], [7.744, 9.706, 15.389], [2.139, 0.359, 18.707], [4.274, 5.705, 13.399], [2.965, 8.117, 14.54], [0.24, 4.033, 11.709], [3.271, 9.336, 12.227], [7.138, 8.023, 16.191]]}, "structure_after_r2SCAN": {"cell_angstrom": [10.5, 10.5, 29.0], "elements": "O O O O O O Si Si Si O O O Si O Si Si Si Si O O O O O Si O O O Si O O Si O O O Si O O O Si O O Si O O O O O Si Si O Si O O O O O Si O O Si O Si O Si Si Si O O Si O O O O Hf Hf O Hf Hf O O Hf O O O Hf O O O O O O O Hf O Hf O O O O O Hf Hf O O O Hf Hf Hf O Hf O Hf O O O Hf O Hf O O O O O Hf O O O O O Hf O O Hf O Hf O O O Hf O O Hf Hf O O O Ga O O Ga O Nb Ga O O Nb O O Nb O O O Nb O O O O Ga", "tags": "110011000000110100011000011101011011011011000001000010111000010101010111122221121222212121222121212221222112111121121212212111122212111111112212111111111111111111111111", "positions_angstrom": [[8.332, 6.885, 16.365], [3.744, 5.444, 10.665], [2.245, 6.961, 5.874], [9.739, 0.756, 5.088], [9.699, 1.414, 9.96], [7.501, 10.422, 9.658], [4.377, 3.445, 6.656], [8.325, 4.834, 6.436], [2.793, 5.748, 6.803], [3.972, 4.904, 6.024], [1.731, 2.239, 8.726], [9.006, 8.667, 5.416], [2.319, 9.342, 13.372], [5.931, 8.522, 11.814], [6.05, 4.673, 8.664], [8.348, 0.839, 10.72], [5.438, 9.182, 6.492], [8.047, 7.608, 6.213], [8.058, 1.578, 6.859], [8.258, 4.69, 11.892], [3.974, 7.988, 10.135], [2.16, 9.079, 7.625], [0.265, 2.458, 6.664], [9.608, 6.411, 8.447], [4.755, 3.789, 8.216], [7.03, 3.952, 9.684], [10.357, 6.383, 12.482], [0.816, 1.143, 9.741], [3.973, 8.956, 5.817], [4.075, 4.42, 18.012], [6.451, 1.424, 6.736], [7.583, 2.142, 11.352], [9.711, 1.127, 16.1], [10.213, 9.863, 7.295], [9.7, 5.316, 11.48], [5.682, 3.976, 11.924], [1.187, 9.284, 5.217], [5.682, 6.149, 9.184], [4.259, 4.761, 12.051], [9.506, 5.06, 7.549], [9.557, 5.983, 10.001], [10.245, 7.798, 13.32], [5.422, 9.258, 8.135], [1.712, 4.614, 7.274], [3.032, 2.526, 6.542], [6.487, 8.022, 6.086], [5.645, 2.652, 6.024], [4.144, 6.537, 9.521], [9.346, 2.083, 5.998], [3.34, 6.514, 8.115], [2.411, 8.58, 6.089], [6.914, 4.845, 7.283], [6.019, 8.099, 14.561], [8.411, 7.38, 7.822], [0.854, 10.007, 9.509], [8.465, 10.335, 11.983], [8.16, 0.866, 15.717], [0.404, 7.352, 8.218], [8.251, 6.157, 5.499], [1.647, 2.975, 7.297], [6.047, 0.08, 5.933], [4.534, 9.095, 11.157], [5.942, 1.275, 8.269], [7.14, 3.685, 11.263], [10.173, 9.781, 5.674], [5.966, 10.432, 9.13], [8.738, 3.546, 5.514], [4.934, 10.45, 10.358], [0.667, 8.96, 8.239], [0.868, 8.85, 12.764], [1.432, 1.437, 11.238], [2.251, 0.32, 13.996], [3.717, 9.708, 17.885], [2.222, 4.816, 22.033], [9.219, 4.809, 22.04], [0.47, 0.674, 21.742], [0.475, 7.399, 23.135], [7.372, 8.35, 19.458], [3.968, 1.588, 18.128], [7.473, 5.925, 21.755], [9.405, 0.578, 18.319], [7.473, 0.676, 21.749], [5.724, 6.255, 23.566], [0.454, 3.396, 21.551], [3.971, 2.146, 23.134], [8.996, 7.213, 19.081], [2.22, 1.006, 23.552], [5.578, 6.1, 16.331], [5.718, 3.444, 23.519], [1.316, 4.012, 17.717], [2.23, 8.699, 23.498], [3.989, 8.648, 21.546], [0.466, 2.147, 23.134], [0.549, 6.685, 17.679], [3.98, 7.401, 23.134], [2.094, 7.32, 19.612], [9.225, 8.696, 23.512], [0.159, 7.629, 14.853], [2.226, 6.259, 23.558], [2.213, 3.446, 23.501], [5.725, 10.061, 22.03], [0.307, 8.211, 19.313], [9.221, 1.001, 23.559], [3.974, 0.676, 21.74], [5.73, 8.697, 23.509], [7.656, 3.358, 19.396], [5.591, 0.338, 17.864], [5.724, 4.81, 22.042], [0.864, 2.848, 14.199], [4.174, 3.051, 19.498], [2.196, 4.599, 19.943], [4.305, 6.893, 14.87], [5.716, 1.001, 23.557], [9.354, 4.615, 19.909], [2.303, 9.869, 19.925], [7.469, 2.147, 23.142], [5.676, 9.775, 19.815], [9.22, 10.06, 22.032], [2.684, 6.003, 15.998], [9.228, 6.254, 23.563], [3.979, 3.397, 21.553], [6.095, 0.322, 13.24], [3.977, 5.923, 21.75], [9.179, 5.607, 17.494], [0.535, 1.676, 18.213], [5.723, 4.441, 19.943], [6.084, 2.063, 19.094], [9.212, 3.444, 23.517], [7.467, 3.394, 21.556], [2.223, 10.065, 22.026], [9.078, 9.688, 19.799], [0.471, 5.922, 21.749], [3.882, 8.454, 19.445], [0.518, 9.716, 18.051], [0.441, 3.295, 19.458], [7.298, 4.959, 18.078], [2.284, 2.023, 19.771], [9.089, 1.923, 19.764], [2.343, 5.749, 18.2], [3.964, 6.984, 18.071], [0.469, 8.646, 21.549], [7.477, 7.401, 23.141], [0.355, 2.883, 16.273], [7.479, 8.645, 21.551], [2.063, 1.479, 16.484], [5.859, 7.072, 19.553], [0.926, 6.3, 15.674], [7.488, 2.077, 14.93], [5.066, 0.563, 15.92], [5.784, 1.665, 14.448], [3.037, 3.699, 12.313], [5.513, 5.71, 18.128], [3.325, 1.183, 15.197], [7.605, 0.808, 17.303], [10.287, 4.854, 15.811], [7.141, 9.334, 13.045], [6.73, 8.921, 17.605], [8.668, 8.132, 13.23], [1.41, 2.88, 12.456], [9.266, 3.418, 17.683], [4.238, 2.544, 14.392], [7.899, 9.879, 15.092], [2.279, 0.672, 18.366], [4.328, 5.809, 13.263], [2.993, 8.278, 14.406], [0.26, 4.042, 11.54], [3.353, 9.438, 12.136], [7.252, 8.234, 15.921]]}, "run_times": ["melt and quench of 2 cells with the learned potential PET-MAD, 64 runs (168 atoms): 3,096 to 5,842 s each on 4 vCPUs (AMD EPYC, Intel Xeon).", "r²SCAN relaxation, 127 runs (168 atoms): 116 to 860 s each on 16 vCPUs (AMD EPYC, Intel Xeon).", "HSE06 single point, 4 runs (168 atoms): 423 to 811 s each on 16 vCPUs (AMD EPYC, Intel Xeon)."]}